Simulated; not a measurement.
{"formula": "SnS", "space_group": "Pnma", "property": "the elastic constants, and the bulk, shear and Young's moduli, in a hybrid", "method": {"name": "small strains in a hybrid, starting from the crystal as relaxed in B3LYP", "program": "dft", "run_in": "B3LYP", "in_general": "The crystal is strained slightly along each independent direction, in the hybrid that relaxed it and its own magnetic order. Each cell's atoms are relaxed on a coarse k-mesh, and r²SCAN's change of stress on a fine one corrects for that, except in a magnetic or correlated insulator, or where a strain nearly closes r²SCAN's gap. The moduli are Hill's means at 0 K. The DFT code relaxes the crystal and each strained cell's atoms, and gives the stresses. Our own scripts combine them and fit the constants."}, "caution": "Some of these results are doubtful; see the notes after them.", "values": {"bulk_modulus_in_GPa": null, "shear_modulus_in_GPa": null, "Young's_modulus_in_GPa": null}, "structure": {"cell": {"a": 12.592, "b": 3.986, "c": 4.891}, "sites": [["Sn", "4c", 0.1346, 0.25, 0.1634], ["S", "4c", 0.3362, 0.25, 0.0151]], "relaxed_in": "B3LYP", "starting_structure": "a measured one from the Crystallography Open Database"}, "notes_on_the_results": {"notes": ["There are no elastic constants in B3LYP. The strained cells are first relaxed in r²SCAN, from the hybrid's structure. There a strain of about 1% moves atoms by up to 0.31 Å, too far for the stresses to be taken as linear in it. So in that functional, and at that lattice, the crystal is very soft along that motion, or unstable."], "on_the_method": {"caveats": ["Its layers, chains or molecules are all but unbound in this functional, so its volume probably depends on where the relaxation stopped."]}}, "run_times": {"this_calculation": ["r²SCAN relaxation in a fixed cell for the elastic constants (8 atoms, 72 k-points, 5 steps): 42 s on 4 vCPUs (Intel Xeon).", "r²SCAN relaxation in a fixed cell for the elastic constants, 6 runs (8 atoms, 72 k-points): from 11 s (5 steps) to 50 s (20 steps) on 16 vCPUs (AMD EPYC), summing to 2.5 min.", "Together these used 42 vCPU-minutes."]}}